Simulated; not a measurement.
{"formula": "Cs2Sb3O8", "space_group": "C2/m", "property": "relaxed structure and formation energy", "method": {"name": "r²SCAN", "program": "dft", "known_error": "On oxides and halides in our tests, it missed measured formation enthalpies by 0.07 eV per atom and volumes by 1% on average. Its competing phases and elements may have used any of our builds. Put on one zero, their energies agreed within 0.13 meV per atom in nine of ten, but about one magnetic run in fifty ended in another state."}, "notes": ["A learned potential took the relaxation's first steps, and DFT finished it. No distortion of lower symmetry was looked for, except any that an order of spins or orbitals brings, so the crystal may be unstable against one.", "The values with spin–orbit coupling rest on a further run, with no atom moved. All the others leave it out.", "The hull is built from a list of measured and predicted phases of these elements, in the same method. Most of those were relaxed by a learned potential and then loosely by DFT, which in a few left the potential's cell as it was.", "The states at the Fermi level are averaged over about 0.1 eV.", "A label such as Sb1 counts that element's sites, in the structure's order.", "The formation energy is relative to bcc Cs, rhombohedral Sb and O₂ molecules.", "Our list of phases has no other structure of this formula, so none was compared."], "caution": "Some of these results are doubtful; see the notes after them.", "structure": {"cell": {"a": 14.56, "b": 6.529, "c": 5.384, "beta": 107.99}, "sites": [["Cs", "4i", 0.2753, 0, 0.8257], ["Sb", "2a", 0, 0, 0], ["Sb", "4h", 0, 0.2638, 0.5], ["O", "4i", 0.0776, 0, 0.391], ["O", "4i", 0.4138, 0, 0.5235], ["O", "8j", 0.0741, 0.2137, 0.8787]], "relaxed_in": "r²SCAN", "before_relaxation": {"source": "a calculated one from the Alexandria database", "space_group": "C2/m", "cell": {"a": 14.752, "b": 6.594, "c": 5.458, "beta": 108.26}, "sites": [["Cs", "4i", 0.2775, 0, 0.8235], ["Sb", "2a", 0, 0, 0], ["Sb", "4h", 0, 0.2634, 0.5], ["O", "4i", 0.078, 0, 0.3919], ["O", "4i", 0.4133, 0, 0.5212], ["O", "8j", 0.0745, 0.2143, 0.8793]]}}, "values": {"formation_energy_eV_per_atom": -1.574, "energy_above_hull_meV_per_atom": 111, "cohesive_energy_eV_per_atom": 4.01, "band_gap_eV": 0.0, "states_at_fermi_level_per_eV_per_atom": 0.13, "unenhanced_sommerfeld_coefficient_mJ_per_K2_per_mol_of_atoms": 0.3, "density_g_per_cm3": 5.18, "volume_Å3_per_atom": 18.72, "magnetic_order": "none", "formation_energy_with_spin_orbit_eV_per_atom": -1.564, "band_gap_with_spin_orbit_eV": 0.0, "states_at_fermi_level_with_spin_orbit_per_eV_per_atom": 0.13, "dimensions_of_bonding": 3, "is_polar": false, "nearest_neighbours_Å": {"Sb–O": 1.99, "Cs–O": 2.95}, "neighbours": {"Cs": "7 O at 2.95 to 3.67 Å [4 more O at 4.26 to 4.31 Å]", "Sb1": "6 O (4 at 1.99 and 2 at 2.06 Å) [SbO₆ octahedron, angles 81 to 99°]", "Sb2": "6 O (4 at 2.02 and 2 at 2.24 Å)", "O1": "3 Sb (1 at 2.06 and 2 at 2.24 Å) and 1 Cs at 3.10 Å", "O2": "2 Sb at 2.02 Å (100° apart) and 2 Cs at 2.96 and 3.67 Å", "O3": "2 Sb at 1.99 and 2.02 Å (106° apart) and 2 Cs at 2.95 and 3.33 Å"}, "shortest_distances_of_other_pairs_Å": {"Sb–Sb": 3.08, "Cs–Cs": 3.95}, "lowest_mixture_of_other_formulas": [{"formula": "Cs2Sb4O11", "space_group": "C2/m", "share_of_atoms": 0.654, "formation_energy_eV_per_atom": -1.69}, {"formula": "CsSbO3", "space_group": "R-3", "share_of_atoms": 0.192, "formation_energy_eV_per_atom": -1.705, "structure_is_by_analogy": true}, {"formula": "CsSbO2", "space_group": "C2/c", "share_of_atoms": 0.154, "formation_energy_eV_per_atom": -1.635, "structure_is_from": "the Materials Project"}], "energy_above_that_mixture_meV_per_atom": 111}, "notes_on_the_results": {"notes": ["Through its 6 O, each Sb shares edges with 4 Sb. That count leaves out Cs.", "The relaxed crystal is itself among the listed phases, one from Alexandria.", "No moments survive from a start with parallel spins.", "By the formula's charges, its Sb has a partly filled s shell, so in the real crystal those ions may split into two valences and open a gap. In our tests BaBiO₃, SrBiO₃ and BiO₂ were metals with one Bi site, but had gaps in lower forms with two."]}, "run_times": {"relaxation_and_ground_state": ["The learned potential PET-MAD, first guess at the structure, which DFT may not use (13 atoms): 20 s on 4 vCPUs (AMD EPYC).", "r²SCAN single point, 3 runs (13 atoms): from 14 s (75 k-points, light settings) to 25 s (48 k-points, spin-polarised) on 4 vCPUs (Intel Xeon), summing to 63 s.", "r²SCAN single point (13 atoms, 384 k-points): 38 s on 16 vCPUs (Intel Xeon).", "r²SCAN relaxation (13 atoms, 160 k-points, 7 steps): 19 s on 16 vCPUs (Intel Xeon).", "r²SCAN single point with band energies (13 atoms, 192 k-points, bands at 261 k-points): 15 s on 16 vCPUs (Intel Xeon).", "r²SCAN single point with density of states (13 atoms, 75 k-points, 600-point k-mesh for the density of states): 12 s on 16 vCPUs (Intel Xeon).", "r²SCAN+SOC single point with density of states (13 atoms, 75 k-points, 600-point k-mesh for the density of states): 50 s on 16 vCPUs (Intel Xeon).", "Together these used 41 vCPU-minutes."]}}